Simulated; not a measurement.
{"material": "amorphous SiO₂/largely crystalline HfO₂ with an oxide layer of 75% Na and 25% Ga", "family": "dipole layers between amorphous silica and largely crystalline hafnia", "design": {"dopant": "Ga", "codopant": "Na", "share": 75}, "added_cations_1e14_per_cm2": {"Ga": 1.81, "Na": 5.44}, "method": "Learned potentials made this structure. NEP89 quenched the two films, and PET-MAD relaxed them, and then, with every mass set to 25 u, melted the middle of the stack at 5000 K, held it at 3200 K for 4.5 ps, cooled it to 1400 K in 9 ps and then to 100 K, and relaxed it. r²SCAN at 500 eV (PAW, Γ point, dipole correction) then relaxed it for up to 12 steps, towards 0.12 eV/Å. Atoms tagged 0 stayed where the potentials put them, and those tagged 2 moved as one body. The undoped stacks' and crystalline oxides' values were calculated beforehand in the DFT code, with the same PAW files. A threshold shift is the vacuum step of a blank, which is the same stack with a layer of HfO₂, less this stack's.", "check_against_measurements": "This method missed its check: for six elements, differences between mean shifts were 0.32 V off, where 0.25 was allowed and predicting no change gives 0.44. That supports a large change's direction, and not its size. The other quantities are unchecked. No measured shift was compared for Ga. No measured shift was compared for Na.", "limits": "There is no silicon channel, gate metal or fixed charge, and the layer was put at the interface by hand. The potentials have no explicit long-range electrostatics. PET-MAD's energies favour large dipoles more than r²SCAN's do, so it probably exaggerates differences between layers. The slab's free faces can set its gap. The melt's height is fixed by an assumed volume for each oxide, which the added thickness mostly repeats.", "note": "This is one small glass. Its step scatters from glass to glass by 0.6 to 1.2 V, depending on the layer, so only the mean of many is a prediction. A state's shares are as the DFT code divides it among the atoms, and another division would give other shares.", "zero_of_the_shifts": "The blank only adds HfO₂ to HfO₂, which should shift nothing, yet its vacuum step lies 0.26 ± 0.05 V from that of the stack with no layer, for an unknown cause. So the zero of these shifts is unsure by about that much, and those from the blank were mostly more negative than the measured ones.", "threshold_shift_of_all_cells_V": {"mean": -1.174, "standard_error": 0.081, "cells": 125, "mean_from_the_stack_with_no_layer": -0.91}, "r2SCAN": {"vacuum_step_hafnia_less_silica_eV": -1.153, "slab_gap_eV": 2.004, "highest_filled_state_shares": {"Si": 0.01, "O": 0.94, "Hf": 0.03, "Na": 0.01, "Ga": 0.01}, "lowest_empty_state_shares": {"Si": 0.57, "O": 0.43, "Hf": 0.0, "Na": 0.0, "Ga": 0.0}, "threshold_shift_V": -0.642, "largest_force_left_eV_per_angstrom": 0.087, "dopants": {"Ga": {"effective_coordination_number": 4.26, "oxygen_bond_angstrom": 1.901, "share_of_its_oxygens_on_Si": 0.44, "share_of_its_oxygens_on_Hf": 0.67}, "Na": {"effective_coordination_number": 4.11, "oxygen_bond_angstrom": 2.369, "share_of_its_oxygens_on_Si": 0.4, "share_of_its_oxygens_on_Hf": 0.75}}, "Si_O_Si_bridges": 43, "oxygens_on_one_Si": 9, "O_O_bonds": 0}, "structure_from_the_learned_potentials": {"cell_angstrom": [10.5, 10.5, 28.0], "elements": "Si O O Si O O Si O O O O O O O O O O O Si Si O Si O O O O Si Si O O Si O O Si Si O Si O Si Si O O O O Si Si O O O O O O O Si Si O O O Si Si Si O O Si O O O Si O O O Si O O O O Hf O O O O Hf O O O O Hf O O O O O O Hf O Hf O O Hf O O O O Hf Hf Hf Hf Hf O Hf Hf Hf Hf O Hf Hf Hf O Hf O O O O Hf O Hf O O O O O O O O O O Hf O O Hf O Hf O O Na Na O Na Ga O Ga O O Na Na Na O O", "tags": "00100110100011011001000010011011101100100111100001101101110010010111010111121121111211222212122221221222112121112122112211122111221212221122211211111111111111", "positions_angstrom": [[9.808, 4.388, 5.964], [6.827, 3.411, 7.758], [10.055, 9.032, 15.361], [0.954, 9.727, 6.411], [6.502, 7.398, 5.415], [4.405, 7.808, 9.901], [3.041, 4.483, 9.283], [2.878, 5.903, 8.32], [8.244, 8.03, 9.709], [0.759, 0.532, 5.426], [5.803, 4.938, 5.967], [9.678, 7.114, 7.419], [5.797, 6.379, 11.754], [4.017, 0.724, 11.348], [9.866, 4.404, 7.579], [0.532, 7.252, 11.545], [6.392, 10.106, 10.212], [4.779, 7.23, 7.252], [6.358, 0.833, 6.399], [7.941, 9.568, 10.38], [8.28, 4.0, 5.57], [10.03, 7.358, 5.856], [0.396, 3.266, 5.471], [7.738, 0.859, 7.298], [6.544, 4.599, 10.067], [0.888, 8.255, 5.73], [6.811, 3.658, 6.161], [0.858, 8.263, 14.774], [1.887, 9.651, 10.967], [4.859, 0.7, 7.115], [0.08, 4.214, 8.979], [3.132, 7.454, 12.1], [7.072, 4.175, 12.706], [3.263, 0.778, 7.55], [5.861, 3.448, 9.11], [3.321, 4.841, 10.763], [3.914, 7.117, 8.595], [10.159, 9.804, 7.433], [5.642, 0.85, 11.027], [6.037, 6.415, 6.61], [4.265, 3.652, 8.576], [9.966, 3.106, 10.009], [5.843, 2.083, 9.963], [1.636, 3.803, 8.847], [4.751, 7.643, 11.609], [0.844, 1.93, 6.276], [7.196, 6.24, 7.769], [6.655, 10.052, 5.418], [10.175, 5.834, 5.289], [1.488, 1.833, 11.271], [0.421, 6.73, 14.467], [2.39, 1.992, 6.839], [1.246, 8.975, 13.331], [2.545, 0.673, 10.692], [7.415, 8.677, 5.812], [8.292, 1.049, 14.302], [10.355, 5.676, 9.651], [2.897, 0.86, 9.119], [9.21, 0.554, 7.945], [8.287, 7.394, 8.187], [0.19, 2.924, 11.471], [6.299, 2.237, 5.554], [8.869, 8.301, 5.168], [1.726, 8.307, 11.92], [10.222, 1.77, 7.476], [8.566, 5.887, 11.553], [8.25, 9.552, 11.982], [6.994, 5.243, 11.513], [7.6, 8.695, 7.455], [8.915, 0.135, 9.514], [2.43, 9.941, 7.079], [10.185, 5.877, 11.245], [6.208, 0.195, 19.094], [7.967, 8.175, 17.048], [6.168, 5.458, 19.156], [6.228, 9.004, 22.821], [2.83, 4.351, 17.087], [2.769, 5.394, 19.072], [2.73, 9.007, 22.823], [6.521, 2.726, 18.568], [6.473, 9.387, 15.021], [9.566, 9.444, 17.297], [4.374, 3.034, 17.36], [4.475, 6.601, 20.818], [2.57, 7.95, 18.661], [2.157, 8.535, 15.7], [4.473, 2.603, 22.394], [9.726, 6.565, 22.779], [0.977, 9.326, 21.009], [2.727, 3.752, 22.832], [7.74, 5.538, 17.115], [6.224, 1.31, 22.765], [9.662, 2.332, 18.09], [2.727, 10.441, 21.289], [0.969, 1.356, 20.809], [6.229, 10.442, 21.292], [4.473, 1.351, 20.809], [10.004, 7.903, 18.462], [9.728, 10.445, 21.295], [9.728, 9.009, 22.827], [9.708, 5.489, 19.233], [4.478, 9.324, 21.003], [7.977, 1.354, 20.813], [4.478, 7.857, 22.399], [0.869, 1.392, 18.702], [8.019, 1.425, 18.727], [0.974, 2.603, 22.399], [8.111, 3.006, 14.002], [6.222, 3.752, 22.822], [0.946, 6.53, 18.741], [7.939, 6.766, 18.629], [6.178, 4.232, 17.209], [7.98, 7.858, 22.4], [0.95, 0.006, 17.207], [6.225, 5.192, 21.298], [2.726, 5.193, 21.305], [4.541, 6.851, 18.615], [4.499, 0.231, 17.08], [0.978, 7.86, 22.404], [9.725, 1.313, 22.77], [4.561, 5.558, 17.024], [4.519, 8.247, 17.004], [6.922, 3.401, 15.592], [9.727, 5.195, 21.306], [7.98, 6.604, 20.817], [2.863, 9.448, 17.378], [9.668, 0.047, 19.201], [2.807, 0.36, 19.092], [7.978, 4.077, 21.012], [7.981, 9.326, 21.007], [0.98, 5.515, 17.008], [2.727, 6.564, 22.775], [6.24, 7.98, 18.785], [2.723, 1.31, 22.76], [0.976, 4.079, 21.017], [6.23, 6.562, 22.77], [6.266, 9.374, 17.06], [9.735, 2.373, 12.596], [4.472, 4.075, 21.007], [7.975, 2.606, 22.399], [9.724, 3.754, 22.831], [4.648, 1.495, 18.622], [7.975, 0.227, 17.129], [0.973, 6.606, 20.821], [4.318, 8.744, 14.438], [9.538, 4.292, 17.313], [6.316, 1.118, 12.461], [10.206, 1.613, 15.635], [7.119, 10.298, 13.482], [5.294, 8.861, 12.417], [0.635, 5.044, 15.14], [2.318, 4.314, 15.124], [9.701, 3.913, 14.986], [2.821, 4.881, 12.834], [10.032, 0.147, 12.728], [8.252, 7.277, 14.988], [1.848, 2.858, 17.955], [0.489, 4.552, 11.915]]}, "structure_after_r2SCAN": {"cell_angstrom": [10.5, 10.5, 28.0], "elements": "Si O O Si O O Si O O O O O O O O O O O Si Si O Si O O O O Si Si O O Si O O Si Si O Si O Si Si O O O O Si Si O O O O O O O Si Si O O O Si Si Si O O Si O O O Si O O O Si O O O O Hf O O O O Hf O O O O Hf O O O O O O Hf O Hf O O Hf O O O O Hf Hf Hf Hf Hf O Hf Hf Hf Hf O Hf Hf Hf O Hf O O O O Hf O Hf O O O O O O O O O O Hf O O Hf O Hf O O Na Na O Na Ga O Ga O O Na Na Na O O", "tags": "00100110100011011001000010011011101100100111100001101101110010010111010111121121111211222212122221221222112121112122112211122111221212221122211211111111111111", "positions_angstrom": [[9.808, 4.388, 5.964], [6.827, 3.411, 7.758], [9.669, 8.476, 14.819], [0.954, 9.727, 6.411], [6.502, 7.398, 5.415], [4.501, 7.773, 9.877], [3.026, 4.479, 9.266], [2.878, 5.903, 8.32], [8.222, 7.995, 9.692], [0.759, 0.532, 5.426], [5.803, 4.938, 5.967], [9.678, 7.114, 7.419], [5.896, 6.401, 11.792], [4.086, 0.778, 11.349], [9.866, 4.404, 7.579], [0.702, 7.126, 11.287], [6.395, 10.161, 10.1], [4.779, 7.23, 7.252], [6.358, 0.833, 6.399], [7.912, 9.536, 10.3], [8.28, 4.0, 5.57], [10.03, 7.358, 5.856], [0.396, 3.266, 5.471], [7.738, 0.859, 7.298], [6.54, 4.69, 9.996], [0.888, 8.255, 5.73], [6.811, 3.658, 6.161], [0.556, 7.798, 14.37], [2.015, 9.599, 10.901], [4.859, 0.7, 7.115], [0.064, 4.118, 8.972], [3.258, 7.491, 12.081], [7.029, 4.036, 12.547], [3.263, 0.778, 7.55], [5.864, 3.502, 9.092], [3.304, 4.85, 10.746], [3.914, 7.117, 8.595], [10.159, 9.804, 7.433], [5.7, 0.891, 10.965], [6.037, 6.415, 6.61], [4.265, 3.652, 8.576], [9.992, 2.931, 9.936], [5.883, 2.158, 9.966], [1.636, 3.775, 8.831], [4.85, 7.639, 11.556], [0.844, 1.93, 6.276], [7.196, 6.24, 7.769], [6.655, 10.052, 5.418], [10.175, 5.834, 5.289], [1.592, 1.802, 11.258], [0.224, 6.317, 13.785], [2.39, 1.992, 6.839], [1.181, 8.772, 13.172], [2.622, 0.637, 10.679], [7.415, 8.677, 5.812], [8.226, 0.603, 14.156], [10.262, 5.519, 9.701], [2.96, 0.85, 9.118], [9.21, 0.554, 7.945], [8.287, 7.394, 8.187], [0.165, 2.728, 11.411], [6.299, 2.237, 5.554], [8.869, 8.301, 5.168], [1.81, 8.208, 11.777], [10.222, 1.77, 7.476], [8.6, 5.864, 11.618], [8.161, 9.385, 11.878], [7.036, 5.213, 11.477], [7.6, 8.695, 7.455], [8.92, 0.102, 9.498], [2.43, 9.941, 7.079], [10.228, 5.772, 11.298], [5.839, -0.264, 18.588], [7.638, 7.766, 16.633], [5.825, 4.992, 18.624], [5.88, 8.56, 22.282], [2.454, 3.918, 16.576], [2.401, 4.914, 18.526], [2.382, 8.563, 22.284], [6.12, 2.27, 18.095], [6.208, 9.004, 14.738], [9.217, 9.084, 16.703], [3.976, 2.615, 16.918], [4.126, 6.157, 20.28], [2.284, 7.515, 18.284], [1.715, 7.89, 15.474], [4.124, 2.159, 21.856], [9.378, 6.121, 22.241], [0.628, 8.882, 20.471], [2.378, 3.308, 22.294], [7.367, 5.117, 16.575], [5.876, 0.866, 22.227], [9.299, 2.075, 17.891], [2.378, 9.997, 20.75], [0.62, 0.911, 20.271], [5.88, 9.998, 20.754], [4.124, 0.907, 20.27], [9.791, 7.556, 17.844], [9.379, 10.001, 20.757], [9.38, 8.565, 22.289], [9.37, 5.114, 18.676], [4.129, 8.88, 20.465], [7.628, 0.91, 20.275], [4.13, 7.413, 21.86], [0.482, 0.983, 18.167], [7.684, 1.049, 18.225], [0.626, 2.159, 21.861], [7.873, 2.507, 13.706], [5.873, 3.308, 22.284], [0.61, 6.143, 18.187], [7.615, 6.314, 18.1], [5.808, 3.792, 16.749], [7.631, 7.414, 21.861], [0.616, -0.38, 16.644], [5.876, 4.748, 20.76], [2.377, 4.749, 20.766], [4.187, 6.398, 18.095], [4.103, -0.201, 16.576], [0.629, 7.415, 21.866], [9.376, 0.869, 22.231], [4.209, 5.12, 16.475], [4.166, 7.83, 16.562], [6.594, 2.868, 15.207], [9.378, 4.751, 20.767], [7.632, 6.159, 20.279], [2.489, 8.998, 16.978], [9.344, -0.366, 18.644], [2.428, -0.035, 18.585], [7.629, 3.633, 20.474], [7.632, 8.882, 20.468], [0.689, 5.166, 16.416], [2.378, 6.12, 22.237], [5.89, 7.503, 18.334], [2.374, 0.866, 22.222], [0.627, 3.635, 20.479], [5.881, 6.118, 22.231], [5.935, 8.957, 16.741], [9.735, 1.995, 12.445], [4.124, 3.63, 20.469], [7.626, 2.162, 21.861], [9.376, 3.31, 22.293], [4.295, 1.052, 18.109], [7.604, -0.178, 16.69], [0.624, 6.162, 20.283], [4.058, 8.516, 14.191], [9.23, 3.886, 16.786], [6.437, 1.116, 12.387], [10.856, 1.71, 14.937], [6.95, 9.954, 13.306], [5.376, 8.932, 12.267], [0.36, 4.654, 14.534], [1.959, 3.727, 14.61], [9.408, 3.562, 14.601], [3.099, 3.886, 12.644], [9.89, -0.218, 12.807], [7.715, 6.768, 14.565], [1.36, 2.361, 17.129], [0.414, 4.342, 11.921]]}, "run_times": ["melt and quench of 2 cells with the learned potential PET-MAD, 64 runs (158 atoms): 2,685 to 6,241 s each on 4 vCPUs (AMD EPYC, Intel Xeon).", "r²SCAN relaxation, 125 runs (158 atoms): 138 to 780 s each on 16 vCPUs (AMD EPYC, Intel Xeon).", "HSE06 single point, 4 runs (158 atoms): 514 to 1,085 s each on 16 vCPUs (AMD EPYC, Intel Xeon)."]}